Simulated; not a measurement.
{"formula": "LaNpN2Te", "space_group": "Cmcm", "property": "magnetic ground state among collinear orders", "method": {"name": "r²SCAN", "program": "dft", "known_error": "On compounds of Ce, Yb and the actinides in our tests, it told rightly whether a magnet has a net moment or is an antiferromagnet in 29 of 41, and gave moments to 30 of 43 that have no magnetic order."}, "notes": ["The moments are spins alone, and a site's is that within a sphere whose radius is about 0.4 of its atom's shortest bond.", "The values with spin–orbit coupling rest on a further run, with no atom moved and the spins started along c. All the others leave it out. A small change in an actinide's spin doesn't show that the coupling matters little.", "A partly filled 5f shell has several states in r²SCAN, and a calculation can end in one that is up to 0.1 eV per atom above the lowest, with another gap and another ranking of the magnetic orders.", "The moments on neptunium are the spins alone, without the orbital moment, which opposes the spin and is usually as large or larger. The real moments on neptunium, and their order, may be quite different, or they may vanish.", "r²SCAN puts the filled 5f levels of neptunium too high and the empty ones too low, so the real gap may be much wider than r²SCAN's."], "caution": "Some of these results are doubtful; see the notes after them.", "structure": {"cell": {"a": 5.715, "b": 12.97, "c": 5.751}, "sites": [["La", "4c", 0, 0.1023, 0.25], ["Np", "4c", 0, 0.4274, 0.25], ["N", "8e", 0.2752, 0, 0], ["Te", "4c", 0, 0.7615, 0.25]], "relaxed_in": "r²SCAN", "starting_structure": "a calculated one from the Alexandria database"}, "values": {"magnetic_order": "ferromagnetic", "kind_of_order_is_decided_in_this_method": false, "net_moment_μB_per_formula_unit": 2.0, "magnetisation_T": 0.22, "site_moments_μB": {"Np": 1.95, "N": -0.16, "Te": -0.04}, "with_spin_orbit": {"sizes_of_spin_moments_μB": {"Np": 1.8, "N": 0.14}, "net_spin_moment_μB_per_formula_unit": 1.9}, "without_it_on_the_same_k_points": {"sizes_of_spin_moments_μB": {"Np": 1.95, "N": 0.16}, "net_spin_moment_μB_per_formula_unit": 2.0}, "list_of_orders_from_another_structure_or_filling": [{"order": "spins opposed in none of the Np–Np pairs at 3.42 Å, all at 5.73 Å, half at 6.15 Å and half at 7.12 Å", "energy_meV_per_magnetic_atom": -12.5}, {"order": "spins opposed in none of the Np–Np pairs at 3.42 Å, none at 5.73 Å, all at 6.15 Å and all at 7.12 Å", "energy_meV_per_magnetic_atom": -9.6}, {"order": "parallel spins", "energy_meV_per_magnetic_atom": 0}, {"order": "spins opposed in half of the Np–Np pairs at 3.42 Å, none at 5.73 Å, half at 6.15 Å and all at 7.12 Å", "energy_meV_per_magnetic_atom": 17.7}, {"order": "spins opposed in all of the Np–Np pairs at 3.42 Å, all at 5.73 Å, half at 6.15 Å and half at 7.12 Å", "energy_meV_per_magnetic_atom": 34}]}, "ground_state": {"method": "r²SCAN", "program": "dft", "energy_above_hull_meV_per_atom": 0}, "notes_on_the_results": {"notes": ["By their coarse meshes of k-points, the list's energies can be several meV off.", "The runs in the list of orders had another structure, spin state or filling of the orbitals than the ground state, so their energies don't measure the coupling of its spins.", "The magnetic order is undecided, since an order that lay near or below parallel spins in rougher runs has no final run on this structure. The values are for the lowest that has one.", "This is the lowest state found from ten collinear starts. The list's distances and energies, per Np, are from rougher runs with fewer k-points, on the structure to which parallel spins first relaxed. With the two compared states relaxed and with the full k-points, the best other state lies 5.5 meV per Np higher. The list leaves out further states, from +20 up. In the list, the state at 0 is a metal.", "Parallel spins gain 27 meV per Np by a distortion that changes the crystal's symmetry, to which an opposed order led. Much of that gain may come from another filling of the f orbitals, and not from the atoms' moves.", "A distortion to a lower symmetry strains the crystal by up to 0.4% and shifts atoms by up to 0.01 Å, which is averaged out in the structure that is given.", "Another order, which lay 9.6 meV per Np below parallel spins in the rougher runs, has no final run on this state's structure. So their lead may be smaller."]}}